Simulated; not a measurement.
{"formula": "HfV2Pd9", "space_group": "P4/mmm", "property": "Bader charges", "method": {"name": "r²SCAN, with Bader's analysis of the density", "program": "our DFT code", "known_error": "In our tests on over 100 crystals, our DFT code's and VASP's mean charges of an element differed by 0.01 e in the median, and by about 0.3 e at most, in perchlorates, where our DFT code's match a calculation with all the electrons."}, "notes": ["Sites are numbered by element in the order of the structure's list, and are given only where an element's atoms differ by 0.05 e or more.", "A Bader charge is not an oxidation state: in a salt it's usually smaller, and in an alloy it also counts how the atoms share the space.", "Our own script averages the atoms' charges, and gives any maximum of the density on a bond between two like atoms of a non-metal or metalloid to those atoms.", "Electrons between the atoms, as in an electride, count as an atom's unless the density has a maximum there.", "The values leave out spin–orbit coupling.", "The remaining notes are on the crystal's structure and ground state.", "r²SCAN can give a metal moments that are too large, or that the real one lacks, and can choose the wrong order."], "values": {"mean_charges_e": {"Hf": 1.85, "V": 1.26, "Pd": -0.49}, "charges_of_unlike_sites_e": {"Pd1": -0.59, "Pd2": -0.44, "Pd3": -0.44, "Pd4": -0.5}, "mean_basin_volumes_Å3": {"Hf": 12.2, "V": 10.4, "Pd": 16.4}}, "structure": {"cell": {"a": 3.924, "c": 11.714}, "sites": [["Hf", "1a", 0, 0, 0], ["V", "2g", 0, 0, 0.3397], ["Pd", "1c", 0.5, 0.5, 0], ["Pd", "2e", 0, 0.5, 0.5], ["Pd", "2h", 0.5, 0.5, 0.3348], ["Pd", "4i", 0, 0.5, 0.1709]], "relaxed_in": "r²SCAN", "starting_structure": "a calculated one from the Alexandria database"}, "ground_state": {"method": "r²SCAN", "program": "our DFT code", "energy_above_hull_meV_per_atom": 4, "magnetic_order": "antiferromagnetic"}, "run_times": {"this_property": ["Our DFT code, r²SCAN single point with Bader charges (24 atoms, 294 k-points, spin-polarised): 8.2 min on 32 vCPUs (AMD EPYC)."]}}